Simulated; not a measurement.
{"conductor": "Mo3Si (A15)", "space_group": "Pm-3n (223)", "shape": "a free-standing (100) film with both faces ending in Mo and Si", "atoms_in_the_bare_cut's_repeat": "Mo17Si6", "nominal_thickness_nm_at_r²SCAN's_lattice": 1.41, "series": ["The (100) films of Mo3Si (A15) with both faces ending in Mo and Si"], "about": "The ballistic conductance counts the channels that are open along the current, with the atoms at rest. It's the most that this perfect periodic structure could pass, with ideal contacts, and isn't a resistivity: a real line conducts far less once it's longer than a mean free path, and roughness can scatter its surface's states most.", "method": "Plane-wave PAW DFT in VASP, in r²SCAN, PBEsol, RPBE and PBEsol+SOC, at 450 eV, with the datasets Si and Mo_pv, about 15 Å of vacuum and no dipole correction. The structure is r²SCAN's, and in PBEsol and RPBE it's scaled evenly to that method's own bulk volume, without being relaxed again. PBEsol+SOC adds spin–orbit coupling to PBEsol's converged potential, without further self-consistency. The self-consistent run, which gives the work function, has a Gaussian smearing of 0.06 eV, and k-points that span 60 Å or more. In its fixed potential we took the bands and their slopes at 55 k-points in r²SCAN. Our own script then continued each level linearly across its cell of that mesh, found the chemical potential at 300 K, and averaged the number of open channels over the electrons' energies. The bulk's values are calculated likewise, along the same direction. The nominal thickness is that of a layer that holds the conductor's atoms at the bulk's mean volume for an atom. The excess energy is at 0 K, over as much of the bulk crystal as its atoms make, with the rest as diamond Si. That is a lower bound, as the conductor may form a richer compound before it can stand beside that element. 1 fΩ m² is 10⁻¹⁵ Ω m², and one quantum is 77.5 µS.", "structure_found_by": "It's a flat cut through the crystal. It keeps r²SCAN's bulk lattice along its plane, in the shortest repeat. PBEsol relaxed all its atoms, both as cut and from a shaken start with no symmetry. The shaken one ended no lower, to within 8 meV, so r²SCAN then relaxed the other. Longer repeats and other packings weren't searched, so it needn't be the lowest form, and a real film might reconstruct or break up. r²SCAN's relaxation has 0.1 eV of smearing, and k-points that span 40 Å or more. With those it also tried a start with parallel moments and one with mixed signs. No moment of 0.1 μB stayed that lowers the cell by 3 meV, so the final runs start with no spin.", "tests": "Our sums gave free electrons' exact conductance within 1% in one, two and three dimensions, but they can miscount at a node or a small gap, usually upwards, unless the mesh there is very fine. Several metals' bulk conductances are within about 1% of those that a second code, our DFT code, gave by another method, and CoSi's and CuAl2's within 3%. A finer mesh moved most tested bulks' by at most about 1%. In seven films, of Cu, Ru, Mo, NiAl, MoP, CoSi and NbAs, a cutoff of 600 eV, 5 Å more vacuum, denser k-points or a finer mesh for the bands moved r²SCAN's conductance by at most 1.1%, its excess energy by 0.4% and its work function by 0.03 eV (0.7%). ", "lab_check": "The conductance hasn't been checked against measurements. The work functions missed our check, on 24 clean faces of ten elements, in films of 1.5 nm or more, against Derry, Kern and Worth's recommended values (as arXiv:1902.07811 quotes them). On average r²SCAN's were 0.28 eV (5.9%) off, PBEsol's 0.20 eV (4.2%) and RPBE's 0.41 eV (8.7%), mostly too low, where our mark was 5%. Their changes between faces were 38 to 43% off, against a mark of 35%, though about 89% had the right sign.", "results": {"r²SCAN": {"ballistic_conductance_along": {"[010]": {"in_quanta_of_2e2_over_h_per_nm_of_width": 13.1, "per_area_of_the_cross_section_per_fOhm_m2": 0.722, "the_bulk's_per_fOhm_m2": 0.826, "over_the_bulk's": 0.874, "quanta_with_the_chemical_potential_shifted_by_eV": {"-0.2": 11.3, "-0.1": 12.9, "+0.1": 13.1, "+0.2": 13.1}}, "[001]": {"in_quanta_of_2e2_over_h_per_nm_of_width": 13.1, "per_area_of_the_cross_section_per_fOhm_m2": 0.722, "the_bulk's_per_fOhm_m2": 0.826, "over_the_bulk's": 0.874, "quanta_with_the_chemical_potential_shifted_by_eV": {"-0.2": 11.3, "-0.1": 12.9, "+0.1": 13.1, "+0.2": 13.1}}}, "density_of_states_at_the_chemical_potential_per_eV_and_atom_of_the_conductor": 0.653, "the_bulk's_density_of_states": 0.44, "work_function_eV": 4.62, "excess_energy_eV_per_atom": 0.311, "excess_energy_per_nominal_surface_J_m2": 2.4}, "PBEsol": {"lengths_scaled_by": 0.9942, "ballistic_conductance_along": {"[010]": {"in_quanta_of_2e2_over_h_per_nm_of_width": 13.1, "per_area_of_the_cross_section_per_fOhm_m2": 0.728, "the_bulk's_per_fOhm_m2": 0.81, "over_the_bulk's": 0.898, "quanta_with_the_chemical_potential_shifted_by_eV": {"-0.2": 11.1, "-0.1": 12.6, "+0.1": 13.0, "+0.2": 12.9}}, "[001]": {"in_quanta_of_2e2_over_h_per_nm_of_width": 13.1, "per_area_of_the_cross_section_per_fOhm_m2": 0.728, "the_bulk's_per_fOhm_m2": 0.81, "over_the_bulk's": 0.898, "quanta_with_the_chemical_potential_shifted_by_eV": {"-0.2": 11.1, "-0.1": 12.6, "+0.1": 13.0, "+0.2": 12.9}}}, "density_of_states_at_the_chemical_potential_per_eV_and_atom_of_the_conductor": 0.672, "the_bulk's_density_of_states": 0.448, "work_function_eV": 4.71, "excess_energy_eV_per_atom": 0.324, "excess_energy_per_nominal_surface_J_m2": 2.53}, "RPBE": {"lengths_scaled_by": 1.0074, "ballistic_conductance_along": {"[010]": {"in_quanta_of_2e2_over_h_per_nm_of_width": 13.0, "per_area_of_the_cross_section_per_fOhm_m2": 0.711, "the_bulk's_per_fOhm_m2": 0.804, "over_the_bulk's": 0.884, "quanta_with_the_chemical_potential_shifted_by_eV": {"-0.2": 11.0, "-0.1": 12.5, "+0.1": 13.0, "+0.2": 12.9}}, "[001]": {"in_quanta_of_2e2_over_h_per_nm_of_width": 13.0, "per_area_of_the_cross_section_per_fOhm_m2": 0.711, "the_bulk's_per_fOhm_m2": 0.804, "over_the_bulk's": 0.884, "quanta_with_the_chemical_potential_shifted_by_eV": {"-0.2": 11.0, "-0.1": 12.5, "+0.1": 13.0, "+0.2": 12.9}}}, "density_of_states_at_the_chemical_potential_per_eV_and_atom_of_the_conductor": 0.71, "the_bulk's_density_of_states": 0.475, "work_function_eV": 4.45, "excess_energy_eV_per_atom": 0.273, "excess_energy_per_nominal_surface_J_m2": 2.07}, "PBEsol+SOC": {"lengths_scaled_by": 0.9942, "ballistic_conductance_along": {"[010]": {"in_quanta_of_2e2_over_h_per_nm_of_width": 12.9, "per_area_of_the_cross_section_per_fOhm_m2": 0.714, "the_bulk's_per_fOhm_m2": 0.805, "over_the_bulk's": 0.888, "quanta_with_the_chemical_potential_shifted_by_eV": {"-0.2": 11.0, "-0.1": 12.4, "+0.1": 13.0, "+0.2": 12.8}}, "[001]": {"in_quanta_of_2e2_over_h_per_nm_of_width": 12.9, "per_area_of_the_cross_section_per_fOhm_m2": 0.714, "the_bulk's_per_fOhm_m2": 0.805, "over_the_bulk's": 0.888, "quanta_with_the_chemical_potential_shifted_by_eV": {"-0.2": 11.0, "-0.1": 12.4, "+0.1": 13.0, "+0.2": 12.8}}}, "density_of_states_at_the_chemical_potential_per_eV_and_atom_of_the_conductor": 0.664, "the_bulk's_density_of_states": 0.446}}, "agreement_on_the_conductance_per_area": {"[010]": {"range_across_methods_as_percent_of_their_mean": 2, "it_is": "below the bulk's in every method"}, "[001]": {"range_across_methods_as_percent_of_their_mean": 2, "it_is": "below the bulk's in every method"}}, "inside_the_film": {"about": "In r²SCAN.", "layers": 11, "spacings_of_the_top_layers_in_the_bulk_and_here_A": [[1.222, 0.861], [1.222, 1.47], [1.222, 1.099]]}, "structure_in_r²SCAN": {"repeat_A": [[4.8891, 0.0, 0.0], [0.0, 4.8891, 0.0]], "currents'_directions": {"[010]": [1.0, 0.0, 0.0], "[001]": [0.0, 1.0, 0.0]}, "atoms_A": [["Mo", 2.445, 3.688, 7.699], ["Mo", 2.445, 6.09, 7.699], ["Si", 4.889, 4.889, 7.573], ["Mo", 4.889, 2.445, 8.518], ["Mo", 6.106, 4.889, 9.991], ["Mo", 3.672, 4.889, 9.991], ["Si", 2.445, 2.445, 9.982], ["Mo", 4.889, 2.445, 11.087], ["Mo", 2.445, 3.659, 12.402], ["Mo", 2.445, 6.119, 12.402], ["Si", 4.889, 4.889, 12.381], ["Mo", 4.889, 2.445, 13.6], ["Mo", 6.104, 4.889, 14.798], ["Mo", 3.675, 4.889, 14.798], ["Si", 2.445, 2.445, 14.819], ["Mo", 4.889, 2.445, 16.113], ["Mo", 2.445, 3.662, 17.209], ["Mo", 2.445, 6.117, 17.209], ["Si", 4.889, 4.889, 17.218], ["Mo", 4.889, 2.445, 18.682], ["Mo", 6.133, 4.889, 19.501], ["Mo", 3.646, 4.889, 19.501], ["Si", 2.445, 2.445, 19.627]]}, "run_times": ["r²SCAN relaxation of a bulk crystal, in VASP, 4 runs (2 to 8 atoms): 14 to 105 s each on 16 vCPUs (AMD EPYC, Intel Xeon).", "r²SCAN bands of a bulk crystal, in VASP (8 atoms): 217 s on 32 vCPUs (Intel Xeon).", "PBEsol relaxation of a bulk crystal, in VASP, 4 runs (2 to 8 atoms): 5 to 57 s each on 16 vCPUs (AMD EPYC, Intel Xeon).", "PBEsol bands of a bulk crystal, in VASP (8 atoms): 180 s on 32 vCPUs (AMD EPYC).", "RPBE relaxation of a bulk crystal, in VASP, 4 runs (2 to 8 atoms): 10 to 67 s each on 16 vCPUs (AMD EPYC, Intel Xeon).", "RPBE bands of a bulk crystal, in VASP (8 atoms): 150 s on 32 vCPUs (AMD EPYC).", "PBEsol bands with spin–orbit coupling of a bulk crystal, in VASP (8 atoms): 660 s on 32 vCPUs (AMD EPYC).", "PBEsol relaxation of a film, in VASP, 2 runs (23 atoms): 496 to 1,575 s each on 32 vCPUs (AMD EPYC).", "r²SCAN relaxation of a film, in VASP (23 atoms): 1,020 s on 32 vCPUs (AMD EPYC).", "r²SCAN single point of a film, in VASP, 2 runs (23 atoms): 587 to 1,666 s each on 32 vCPUs (AMD EPYC).", "r²SCAN bands of a film, in VASP (23 atoms): 1,406 s on 32 vCPUs (Intel Xeon).", "r²SCAN single point of a bulk crystal, in VASP, 2 runs (2 to 8 atoms): 27 to 577 s each on 16 vCPUs (AMD EPYC).", "PBEsol bands of a film, in VASP (23 atoms): 705 s on 32 vCPUs (AMD EPYC).", "PBEsol single point of a bulk crystal, in VASP, 2 runs (2 to 8 atoms): 9 to 107 s each on 16 vCPUs (AMD EPYC, Intel Xeon).", "RPBE bands of a film, in VASP (23 atoms): 502 s on 32 vCPUs (AMD EPYC).", "RPBE single point of a bulk crystal, in VASP, 2 runs (2 to 8 atoms): 9 to 82 s each on 16 vCPUs (AMD EPYC, Intel Xeon).", "PBEsol bands with spin–orbit coupling of a film, in VASP (23 atoms): 3,029 s on 32 vCPUs (AMD EPYC)."]}